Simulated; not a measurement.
{"formula": "YAuSe2", "space_group": "Ima2", "property": "relaxed structure and formation energy", "method": {"name": "r²SCAN", "program": "dft", "known_error": "On compounds other than oxides and halides in our tests, it missed measured formation enthalpies by 0.06 eV per atom and volumes by 1.6% on average. Its competing phases and elements may have used any of our builds. Put on one zero, their energies agreed within 0.13 meV per atom in nine of ten, but about one magnetic run in fifty ended in another state."}, "notes": ["A learned potential took the relaxation's first steps, and DFT finished it. No distortion of lower symmetry was looked for, except any that an order of spins or orbitals brings, so the crystal may be unstable against one.", "The values with spin–orbit coupling rest on a further run, with no atom moved. All the others leave it out.", "The hull is built from a list of measured and predicted phases of these elements, in the same method. Most of those were relaxed by a learned potential and then loosely by DFT, which in a few left the potential's cell as it was.", "In our tests the cohesive energies of 22 transition metals missed by 0.4 eV per atom on average, and a compound carries its elements' errors in proportion.", "A label such as Se1 counts that element's sites, in the structure's order.", "The formation energy is relative to hcp Y (ferromagnetic in r²SCAN, unlike the real metal; the moments lower that metal by about 40 meV per Y atom), fcc Au and trigonal Se."], "caution": "Some of these results are doubtful; see the notes after them.", "values": {"formation_energy_eV_per_atom": -1.318, "energy_above_hull_meV_per_atom": 88, "cohesive_energy_eV_per_atom": 4.47, "band_gap_eV": 1.08, "gap_is_direct": false, "least_direct_gap_eV": 1.26, "density_g_per_cm3": 7.71, "volume_Å3_per_atom": 23.9, "magnetic_order": "none", "formation_energy_with_spin_orbit_eV_per_atom": -1.312, "band_gap_with_spin_orbit_eV": 0.98, "least_direct_gap_with_spin_orbit_eV": 1.17, "dimensions_of_bonding": 3, "is_polar": true, "nearest_neighbours_Å": {"Au–Se": 2.5, "Y–Se": 2.81}, "neighbours": {"Y": "7 Se (6 at 2.81 to 3.26 and 1 at 3.97 Å), 2 Au at 3.13 Å and 4 Y (2 at 3.90 and 2 at 3.92 Å)", "Au": "5 Se (2 at 2.50, 1 at 2.85 and 2 at 3.07 Å, the nearest two 174° apart) and 2 Y at 3.13 Å", "Se1": "1 Au at 2.85 Å and 4 Y (2 at 2.89 and 2 at 2.96 Å)", "Se2": "4 Au (2 at 2.50 and 2 at 3.07 Å, the nearest two 103° apart) and 3 Y (1 at 2.81, 1 at 3.26 and 1 at 3.97 Å)"}, "shortest_distances_of_other_pairs_Å": {"Au–Au": 3.9}, "lowest_mixture_of_other_formulas": [{"formula": "Y2Se3", "space_group": "Fddd", "share_of_atoms": 0.625, "formation_energy_eV_per_atom": -2.198, "structure_is_from": "the Materials Project"}, {"formula": "AuSe", "space_group": "C2/m", "share_of_atoms": 0.25, "formation_energy_eV_per_atom": -0.132, "structure_is_from": "the Materials Project"}, {"formula": "Au", "share_of_atoms": 0.125}], "energy_above_that_mixture_meV_per_atom": 88}, "structure": {"cell": {"a": 7.841, "b": 3.903, "c": 12.495}, "sites": [["Y", "4b", 0.25, 0.0148, 0], ["Au", "4a", 0, 0, 0.1957], ["Se", "4a", 0, 0, 0.4237], ["Se", "4b", 0.25, 0.6041, 0.1844]], "relaxed_in": "r²SCAN", "before_relaxation": {"source": "a calculated one from the Alexandria database", "space_group": "Ima2", "cell": {"a": 7.892, "b": 3.906, "c": 12.584}, "sites": [["Y", "4b", 0.25, 0.0139, 0], ["Au", "4a", 0, 0, 0.1964], ["Se", "4a", 0, 0, 0.4231], ["Se", "4b", 0.25, 0.5947, 0.1827]]}}, "notes_on_the_results": {"notes": ["Through its 7 Se, Y shares faces with 2 Y, edges with 2 Y and 6 Au, and corners with 8 Y and 4 Au. Through its 5 Se, Au shares edges with 6 Y and 4 Au, and corners with 4 Y and 4 Au (Au–Se–Au 167°).", "Another structure of this formula, one built by analogy with a form of YAgSe₂, in space group Pnma, lies 32 meV per atom below the crystal. That structure has a formation energy of −1.350 eV per atom and 26.7 Å³ per atom, and is listed with 16 atoms in its primitive cell. On its own mesh of k-points, that structure's gap is 1.9 eV in r²SCAN.", "No moments survive from a start with parallel spins.", "The band gap is indirect, from Γ to the zone-boundary point k = (0.5, 0.5, 0). The least direct gap lies at the zone-boundary point k = (0.5, 0.5, 0). Here k is in the reciprocal axes of the conventional cell.", "At its size, the gap in r²SCAN is typically 20 to 40% too narrow, by our tests, and can be under half the real one."]}, "run_times": {"relaxation_and_ground_state": ["The learned potential PET-MAD, first guess at the structure, which DFT may not use (8 atoms): 12 s on 4 vCPUs (Intel Xeon).", "r²SCAN single point, 3 runs (8 atoms): from 9 s (45 k-points) to 29 s (225 k-points) on 4 vCPUs (Intel Xeon), summing to 58 s.", "r²SCAN relaxation (8 atoms, 48 k-points, 7 steps): 41 s on 4 vCPUs (Intel Xeon).", "r²SCAN single point with band energies, 3 runs (8 atoms, 48 k-points): from 13 s (bands at 10 k-points) to 40 s (bands at 74 k-points) on 4 vCPUs (Intel Xeon), summing to 77 s.", "r²SCAN+SOC single point with band energies (8 atoms, 45 k-points, bands at 11 k-points): 53 s on 4 vCPUs (Intel Xeon).", "r²SCAN+SOC single point with band energies (8 atoms, 45 k-points, with a search for the band edges over many further k-points): 49 s on 4 vCPUs (Intel Xeon).", "Together these used 19 vCPU-minutes."]}}